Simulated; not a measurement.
{"formula": "Rb2KCd2Cl7", "space_group": "I4/mmm", "property": "band gap", "method": {"name": "HSE06, without phonons or spin–orbit coupling, but for the values that name the coupling", "program": "dft", "known_error": "In our tests on 31 oxides and halides of Zn, Cd, Ga, In, Ge, Sn or Sb, HSE06's gap was nearly always narrower than the measured one, by 0.55 eV on average."}, "notes": ["Coordinates of k are in the reciprocal axes of the conventional cell."], "values": {"band_gap_eV": 3.92, "gap_type": "indirect", "valence_top_at": "zone-boundary point k = (0.5, 0, 0.5)", "conduction_bottom_at": "Γ", "least_direct_gap_eV": 4.56, "least_direct_gap_at": "Γ", "band_gap_with_spin_orbit_eV": 3.92}, "structure": {"cell": {"a": 5.167, "c": 26.185}, "sites": [["Rb", "4e", 0, 0, 0.1794], ["K", "2a", 0, 0, 0], ["Cd", "4e", 0, 0, 0.3999], ["Cl", "2b", 0, 0, 0.5], ["Cl", "4e", 0, 0, 0.3023], ["Cl", "8g", 0, 0.5, 0.0936]], "relaxed_in": "r²SCAN+rVV10", "starting_structure": "a calculated one from the Alexandria database"}, "ground_state": {"method": "r²SCAN+rVV10", "program": "dft", "energy_above_hull_meV_per_atom": 34, "band_gap_eV": 3.22, "magnetic_order": "none"}, "notes_on_the_results": {"notes": ["Spin–orbit coupling doesn't change the gap in r²SCAN on this structure, and so is taken not to change HSE06's."]}, "run_times": {"this_property": ["HSE06 single point with band energies (12 atoms, 25 k-points, bands at 4 k-points): 16 s on 16 vCPUs (Intel Xeon).", "r²SCAN single point, 2 runs (12 atoms): 7 s (25 k-points) and 11 s (100 k-points) on 4 vCPUs (Intel Xeon).", "r²SCAN single point with band energies, 2 runs (12 atoms, 25 k-points): 8 s (bands at 24 k-points) and 9 s (bands at 32 k-points) on 4 vCPUs (AMD EPYC).", "r²SCAN+SOC single point with band energies (12 atoms, 25 k-points, with a search for the band edges over many further k-points): 24 s on 16 vCPUs (AMD EPYC).", "Together these used 13 vCPU-minutes.", "Of these, the runs added for a study of the band edges with spin–orbit coupling (methods run: r²SCAN, r²SCAN+SOC) used 8.7 vCPU-minutes.", "A calculation may also rest on runs that weren't added for it."]}}